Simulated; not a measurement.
{"formula": "Ni2Pd3Cu", "space_group": "P4/mmm", "property": "magnetic ground state among collinear orders", "method": {"name": "r²SCAN", "program": "dft", "known_error": "On metals of V to Ni other than oxides and halides in our tests, it told rightly whether a magnet has a net moment or is an antiferromagnet in 82 of 96, made strong magnets' net moments 14% too large on average, and gave moments to 13 of 22 that have no magnetic order. Its competing phases and elements may have used any of our builds. Put on one zero, their energies agreed within 0.13 meV per atom in nine of ten, but about one magnetic run in fifty ended in another state."}, "notes": ["The moments are spins alone, and a site's is that within a sphere whose radius is about 0.4 of its atom's shortest bond.", "A label such as Pd1 counts that element's sites, in the structure's order.", "Moments that are too large can reverse the polarisation's sign, as they do in iron.", "In our tests r²SCAN made most magnetic metals' net moments too large, a few by over half. A weak moment can be several times too large, and even a large one may not be real."], "caution": "Some of these results are doubtful; see the notes after them.", "values": {"magnetic_order": "ferromagnetic", "kind_of_order_is_decided_in_this_method": false, "net_moment_μB_per_formula_unit": 2.6, "magnetisation_T": 0.39, "site_moments_μB": {"Ni": 1.0, "Pd1": 0.35, "Pd2": 0.21}, "spin_polarisation_at_fermi_level_percent": -73, "list_of_orders": [{"order": "parallel spins", "energy_meV_per_magnetic_atom": 0}, {"order": "spins opposed in none of the Ni–Ni pairs at 2.72 Å, none at 3.51 Å and 1/9 at 7.03 Å", "energy_meV_per_magnetic_atom": 1.4}, {"order": "spins opposed in none of the Ni–Ni pairs at 2.72 Å, all at 3.51 Å and all at 7.03 Å (no moment on Pd)", "energy_meV_per_magnetic_atom": 13.7}, {"order": "spins opposed in all of the Ni–Ni pairs at 2.72 Å, all at 3.51 Å and none at 7.03 Å (no moment on Pd)", "energy_meV_per_magnetic_atom": 43}]}, "structure": {"cell": {"a": 2.723, "c": 10.551}, "sites": [["Ni", "2g", 0, 0, 0.1666], ["Pd", "1c", 0.5, 0.5, 0], ["Pd", "2h", 0.5, 0.5, 0.3304], ["Cu", "1b", 0, 0, 0.5]], "relaxed_in": "r²SCAN", "starting_structure": "a calculated one from the Alexandria database"}, "ground_state": {"method": "r²SCAN", "program": "dft", "energy_above_hull_meV_per_atom": 43}, "notes_on_the_results": {"notes": ["By their coarse meshes of k-points, the list's energies can be several meV off.", "The polarisation is averaged over about 0.1 eV, and is negative since it favours the minority spin.", "The magnetic order is undecided, since the lowest states are too close to rank with confidence. One of them has opposed spins and no net moment, and the values are for another.", "This is the lowest state found from 15 collinear starts. The list's distances and energies, per Ni, are from rougher runs with fewer k-points, on the structure relaxed from parallel spins. With the two compared states relaxed and with the full k-points, the best other state lies 0.9 meV per Ni higher. The list leaves out further states, from +49 up."]}}